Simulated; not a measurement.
{"formula": "As2Se3", "space_group": "P2_1/c", "property": "a dopant's or impurity's charge states, levels and formation energy", "of": {"defect": "Bi on Se's site", "site": ["Se", "4e", 0.4401, 0.702, 0.3782]}, "series": ["Guests on Se's site in As2Se3 (P2_1/c)", "Bi on Se's site in different crystals"], "results": {"r²SCAN+rVV10": {"method": {"name": "r²SCAN+rVV10 supercell at one k-point, searched from several starting structures in PBEsol, corrected for its size, and set against HSE06's band edges, with the energies of the states that are stable or nearly so from a larger supercell of 120 atoms at four k-points", "program": "VASP 6.6.1 for the supercells and the alignment of the band edges, and our DFT code for the host's permittivities, gap in HSE06 and competing phases, with our own scripts for the search, the relaxations and the size correction", "known_error": "As it's run here, 23 levels of single acceptors were 0.20 eV from measured ones on average, or 48% of their mean depth, and mostly too deep. It gave no value for 1 more, which may be the harder ones. The tests of the method as it's run here weren't blind: the calculation, and our rules for which values count, were refined after results on those cases had been seen, though nothing was fitted to them. With earlier builds and no larger supercell, a blind test missed our pass mark on 15 acceptors, whose depths were 0.20 eV from measured ones on average (75% of the mean depth), and mostly too large. Formation energies were checked only for 8 interstitial 3d metals in Si, and were 0.43 eV (16%) from measured ones on average, and mostly too low.", "formation_energies": "They are VASP's, all shifted by under 0.01 eV, which is our DFT code's difference from it on single points at a charge of 0, each with its own elements. That is because VASP's PAW files here are lighter."}, "values": {"host_band_gap_in_HSE06_eV": 2.0, "stable_charges": [3, 2, 1, 0, -1], "transition_levels": [{"charges": "+3/+2", "above_valence_band_eV": 0.05, "below_conduction_band_eV": 1.95}, {"charges": "+2/+1", "above_valence_band_eV": 0.07, "below_conduction_band_eV": 1.93}, {"charges": "+1/0", "above_valence_band_eV": 0.59, "below_conduction_band_eV": 1.41}, {"charges": "0/-1", "above_valence_band_eV": 1.1, "below_conduction_band_eV": 0.9}], "formation_energy_with_fermi_level_at_valence_band_top_eV": {"+3": 0.83, "+2": 0.88, "+1": 0.94, "0": 1.54, "-1": 2.63}, "formation_energy_with_fermi_level_in_mid_gap_eV": 1.54, "growth_for_these_energies": {"favours_the_defect": "most", "chemical_potentials_from_elements_at_0_K_eV": {"Bi": -0.75, "Se": -0.23}, "in_equilibrium_with": ["elemental As", "solid Bi₂Se₃ from the Materials Project"]}, "unpaired_electrons": {"+3": 0, "+2": 1, "+1": 0, "0": 1, "-1": 0}, "capture_of_a_carrier": {"check_of_the_relaxation_energy": {"method": "r²SCAN+rVV10 in VASP, on its own structures, corrected for each cell's size", "in_the_first_supercell_at_one_k_point_eV": 0.13, "in_120_atoms_with_four_k_points_eV": 0.14}, "charge_before": -1, "captures": "hole", "zero_phonon_line_eV": 1.1, "relaxation_energy_eV": 0.13, "mean_phonon_energy_meV": 20, "huang_rhys_factor": 6.6, "classical_barrier_to_nonradiative_capture_eV": 1.79, "emission_peak_if_radiative_eV": 0.97, "emission_width_at_300_K_eV": 0.2}}, "bader_charges": {"method": "Bader's partition of r²SCAN+rVV10's density in our DFT code, on VASP's structures and spins, in units of e. They are usually much smaller than formal charges.", "by_the_cell's_charge": {"+3": {"guest": 0.88, "atom_that_it_replaces": -0.36, "nearest_neighbours": [{"element": "As", "count": 1, "mean_charge": 0.28, "in_the_perfect_crystal": 0.53}, {"element": "Se", "count": 3, "mean_charge": -0.33, "in_the_perfect_crystal": -0.33}]}, "+2": {"guest": 0.78, "atom_that_it_replaces": -0.36, "nearest_neighbours": [{"element": "As", "count": 2, "mean_charge": 0.32, "in_the_perfect_crystal": 0.54}, {"element": "Se", "count": 2, "mean_charge": -0.33, "in_the_perfect_crystal": -0.33}]}, "+1": {"guest": 0.72, "atom_that_it_replaces": -0.36, "nearest_neighbours": [{"element": "As", "count": 2, "mean_charge": 0.26, "in_the_perfect_crystal": 0.54}, {"element": "Se", "count": 2, "mean_charge": -0.35, "in_the_perfect_crystal": -0.33}]}, "0": {"guest": 0.52, "atom_that_it_replaces": -0.36, "nearest_neighbours": [{"element": "As", "count": 2, "mean_charge": 0.23, "in_the_perfect_crystal": 0.54}, {"element": "Se", "count": 1, "mean_charge": -0.38, "in_the_perfect_crystal": -0.33}]}, "−1": {"guest": 0.34, "atom_that_it_replaces": -0.36, "nearest_neighbours": [{"element": "As", "count": 4, "mean_charge": 0.35, "in_the_perfect_crystal": 0.54}]}}}, "second_code": {"method": "Our DFT code repeated the stable states in r²SCAN+rVV10 as single points on VASP's structures and spins, with its own PAW files and its own energies of the elements. It then searched each for a lower electronic state, with the spin free and the atoms held. The structures, the band edges, any change in a larger supercell and any hydrogen-like estimate are taken from the first calculation, so those aren't checked.", "levels_above_valence_band": {"(+3/+2)": {"VASP_eV": 0.05, "dft_eV": 0.06, "difference_as_percent_of_the_gap": 0.2}, "(+2/+1)": {"VASP_eV": 0.07, "dft_eV": 0.06, "difference_as_percent_of_the_gap": -0.4}, "(+1/0)": {"VASP_eV": 0.59, "dft_eV": 0.59, "difference_as_percent_of_the_gap": -0.1}, "(0/−1)": {"VASP_eV": 1.1, "dft_eV": 1.11, "difference_as_percent_of_the_gap": 0.6}}, "formation_energy_from_the_elements_in_mid_gap": {"VASP_eV": 1.01, "dft_eV": 1.01, "difference_as_percent": -0.1}, "search_by_charge": {"+3": "It found no state more than 0.05 eV lower.", "+2": "It found no state more than 0.05 eV lower.", "+1": "It found no state more than 0.05 eV lower.", "0": "It found no state more than 0.05 eV lower.", "−1": "It found no state more than 0.05 eV lower."}}, "g0w0": {"method": "Our DFT code ran G₀W₀ from r²SCAN, without spin–orbit coupling, on the host's own cell, with a k-mesh of 4×2×2, and on the defect's closed shells, with the supercell's 60 sites and one k-point. A closed shell's quasiparticle gives the level with the atoms held, and our own code corrects that for the cell's size, taking its charge as a point. VASP's energy of the relaxation that follows is added where an electron leaves, and subtracted where one arrives. A level that takes several electrons at once is the mean of its steps. These levels weren't converged in the cell's size or checked against measurements, and a d or f level can depend strongly on the functional from which G₀W₀ starts.", "host's_gap_eV": 2.13, "levels": {"(+3/+2)": {"r²SCAN+rVV10's_level_as_percent_of_HSE06's_gap": 3, "G₀W₀'s_level_above_its_valence_band_eV": 0.04, "as_percent_of_its_gap": 2, "steps": [{"from_charge": 3, "to_charge": 2, "G₀W₀'s_level_with_the_atoms_held_eV": 0.51, "r²SCAN+rVV10's_relaxation_energy_eV": 0.43, "change_in_a_larger_supercell_eV": -0.04}]}, "(+2/+1)": {"r²SCAN+rVV10's_level_as_percent_of_HSE06's_gap": 3, "G₀W₀'s_level_above_its_valence_band_eV": -0.01, "as_percent_of_its_gap": 0, "steps": [{"from_charge": 1, "to_charge": 2, "G₀W₀'s_level_with_the_atoms_held_eV": -0.12, "r²SCAN+rVV10's_relaxation_energy_eV": 0.15, "change_in_a_larger_supercell_eV": -0.04}]}, "(+1/0)": {"r²SCAN+rVV10's_level_as_percent_of_HSE06's_gap": 30, "G₀W₀'s_level_above_its_valence_band_eV": 0.68, "as_percent_of_its_gap": 32, "steps": [{"from_charge": 1, "to_charge": 0, "G₀W₀'s_level_with_the_atoms_held_eV": 1.14, "r²SCAN+rVV10's_relaxation_energy_eV": 0.47, "change_in_a_larger_supercell_eV": 0.01}]}, "(0/−1)": {"r²SCAN+rVV10's_level_as_percent_of_HSE06's_gap": 55, "G₀W₀'s_level_above_its_valence_band_eV": 1.18, "as_percent_of_its_gap": 55, "steps": [{"from_charge": -1, "to_charge": 0, "G₀W₀'s_level_with_the_atoms_held_eV": 1.02, "r²SCAN+rVV10's_relaxation_energy_eV": 0.13, "change_in_a_larger_supercell_eV": 0.04}]}}}}, "HSE06": {"method": {"name": "HSE06 supercell at one k-point, with the atoms relaxed from where r²SCAN+rVV10 left them after a search in PBEsol, and corrected for its size, with r²SCAN+rVV10's changes of energy in a larger supercell of 120 atoms at four k-points", "program": "Our DFT code, after the semilocal runs in VASP 6.6.1, with our own scripts for the search, the relaxations and the size correction", "known_error": "As it's run here, 22 levels of single acceptors were 0.12 eV from measured ones on average, or 29% of their mean depth. It gave no value for 2 more, which may be the harder ones. The tests of the method as it's run here weren't blind: the calculation, and our rules for which values count, were refined after results on those cases had been seen, though nothing was fitted to them."}, "values": {"host_band_gap_eV": 2.04, "stable_charges": [3, 1, 0, -1], "further_charges_may_be_stable": true, "transition_levels": [{"charges": "+3/+1", "above_valence_band_eV": 0.06, "below_conduction_band_eV": 1.98}, {"charges": "+1/0", "above_valence_band_eV": 0.63, "below_conduction_band_eV": 1.41}, {"charges": "0/-1", "above_valence_band_eV": 1.16, "below_conduction_band_eV": 0.88}], "capture_of_a_carrier": {"check_of_the_relaxation_energy": {"method": "r²SCAN+rVV10 in VASP, on its own structures, corrected for each cell's size", "in_the_first_supercell_at_one_k_point_eV": 0.13, "in_120_atoms_with_four_k_points_eV": 0.14}, "charge_before": -1, "captures": "hole", "zero_phonon_line_eV": 1.16, "relaxation_energy_eV": 0.14, "mean_phonon_energy_meV": 21, "huang_rhys_factor": 6.5, "classical_barrier_to_nonradiative_capture_eV": 1.93, "emission_peak_if_radiative_eV": 1.02, "emission_width_at_300_K_eV": 0.2}}}, "DD-RSH-CAM": {"method": {"name": "DD-RSH-CAM supercell at one k-point, with the atoms relaxed from where r²SCAN+rVV10 left them after a search in PBEsol, and corrected for its size, with r²SCAN+rVV10's changes of energy in a larger supercell of 120 atoms at four k-points", "program": "Our DFT code, after the semilocal runs in VASP 6.6.1, with our own scripts for the search, the relaxations and the size correction", "known_error": "As it's run here, 20 levels of single acceptors were 0.53 eV from measured ones on average, or 122% of their mean depth, and mostly too deep. We count that as a miss. It gave no value for 4 more, which may be the harder ones. The tests of the method as it's run here weren't blind: the calculation, and our rules for which values count, were refined after results on those cases had been seen, though nothing was fitted to them."}, "values": {"host_band_gap_eV": 2.16, "stable_charges": [3, 1, 0, -1], "further_charges_may_be_stable": true, "transition_levels": [{"charges": "+3/+1", "above_valence_band_eV": 0.14, "below_conduction_band_eV": 2.02}, {"charges": "+1/0", "above_valence_band_eV": 0.7, "below_conduction_band_eV": 1.46}, {"charges": "0/-1", "above_valence_band_eV": 1.21, "below_conduction_band_eV": 0.95}], "capture_of_a_carrier": {"check_of_the_relaxation_energy": {"method": "r²SCAN+rVV10 in VASP, on its own structures, corrected for each cell's size", "in_the_first_supercell_at_one_k_point_eV": 0.13, "in_120_atoms_with_four_k_points_eV": 0.14}, "charge_before": -1, "captures": "hole", "zero_phonon_line_eV": 1.21, "relaxation_energy_eV": 0.13, "mean_phonon_energy_meV": 21, "huang_rhys_factor": 6.3, "classical_barrier_to_nonradiative_capture_eV": 2.18, "emission_peak_if_radiative_eV": 1.07, "emission_width_at_300_K_eV": 0.2}}}}, "agreement": "The functionals r²SCAN+rVV10, HSE06 and DD-RSH-CAM agree that this defect can turn positive (a donor level) or negative (an acceptor level), but not on its charges: in r²SCAN+rVV10 it is stable at a charge of +3, +2, +1, 0 and −1; in HSE06 and DD-RSH-CAM at +3, +1, 0 and −1. A level counts here however deep it is, and needn't dope the crystal. Further charges may be stable in HSE06 and DD-RSH-CAM. Of the levels that can be compared, (+3/+1) differs most: HSE06 and DD-RSH-CAM put it 3% and 6% of the way up their gaps, and differ by 3% of the gap. These results aren't independent: the hybrids start from r²SCAN+rVV10's structures and spins, or from each other's, and try no other charge, and r²SCAN+rVV10 takes HSE06's band edges.", "formation_energy_from_the_elements_in_mid_gap": {"about": "The guest comes from its element at 0 K, and any atom that it replaces returns to its own, so no compound limits their chemical potentials. The Fermi level is in the middle of HSE06's gap, and each method has its own lowest charge there. The elements have r²SCAN's structures and magnetic orders in each method, but for weak moments and moves worth under 0.05 eV, and any change that r²SCAN found in a larger supercell is added in each. Unless it's noted otherwise, the r²SCAN and rev-vdW-DF2 values are VASP's, shifted by our DFT code's difference from it on single points in r²SCAN. The HSE06 value comes from the same code and supercells as its levels, with no dispersion forces. The rev-vdW-DF2 value comes from single points in VASP on r²SCAN's structures and spins, at each charge within 0.5 eV of the lowest in r²SCAN. HSE06's and rev-vdW-DF2's formation energies haven't been checked against measurements.", "r²SCAN+rVV10": {"program": "VASP, shifted towards our DFT code", "charge": 0, "energy_eV": 1.01}, "HSE06": {"program": "our DFT code", "charge": 0, "energy_eV": 1.11, "by_charge_with_fermi_level_at_valence_band_top_eV": {"+3": 0.36, "+1": 0.48, "0": 1.11, "−1": 2.26}}, "rev-vdW-DF2": {"program": "VASP, shifted towards our DFT code", "charge": 0, "energy_eV": 0.96}, "agreement": {"on_the_sign": "they agree", "spread_eV": 0.15, "spread_as_percent_of_the_mean_size": 15}}, "explaining_quantities": {"about": "These are for the first supercell, and the charges that came out stable, except those whose energy is only an estimate. Each functional relaxes from the last one's structure, and stops once it's predicted to gain under 8 meV more (16 in r²SCAN, after its first step), so distances may be a few hundredths of an Å off its own minimum, or still the last one's. One k-point can split bonds that should be equal, by as much as 6% for a soft centre in a narrow gap, and so a splitting of that size doesn't show a real distortion. A guest's move off its site may be false too. Orbitals are Kohn–Sham ones at the supercell's one k-point, which misses the band edges, and count from that functional's own valence-band top with no correction for the cell's charge, so they aren't transition levels. The nearest atoms needn't all be bonded.", "host_band_edges_on_r²SCAN+rVV10's_structure_with_the_mean_potentials_aligned": {"r²SCAN+rVV10": {"valence_band_top_eV": 0.0, "conduction_band_bottom_eV": 1.48}, "HSE06": {"valence_band_top_eV": -0.25, "conduction_band_bottom_eV": 1.75}}, "host_static_permittivity_in_r²SCAN_principal_values": [7.4, 12.0, 14.9], "r²SCAN+rVV10": {"moments_and_shares": "within VASP's atomic spheres", "nearest_atoms_of_the_replaced_atom_Å": {"As": [2.44, 2.46]}, "by_charge": {"+3": {"nearest_atoms_Å": {"Se": [2.81, 2.87, 3.41, 3.44], "As": [2.87, 3.51]}, "guest_off_its_site_Å": 0.94, "largest_move_of_a_host_atom_Å": 0.45, "the_cell's_moment_μB": 0, "highest_filled_orbital": {"eV": -0.14, "percent_on_the_guest": 4}, "lowest_empty_orbital": {"eV": 0.79, "percent_on_the_guest": 35}}, "+2": {"nearest_atoms_Å": {"As": [2.83, 3.0], "Se": [2.86, 3.18, 3.47]}, "guest_off_its_site_Å": 0.71, "largest_move_of_a_host_atom_Å": 0.49, "the_cell's_moment_μB": 1, "moment_on_the_guest_μB": 0.12, "highest_filled_orbital": {"eV": 0.07, "percent_on_the_guest": 13}, "lowest_empty_orbital": {"eV": 0.39, "percent_on_the_guest": 18}}, "+1": {"nearest_atoms_Å": {"As": [2.83, 2.85], "Se": [2.88, 3.45, 3.52]}, "guest_off_its_site_Å": 0.66, "largest_move_of_a_host_atom_Å": 0.5, "the_cell's_moment_μB": 0, "highest_filled_orbital": {"eV": 0.1, "percent_on_the_guest": 14}, "lowest_empty_orbital": {"eV": 0.86, "percent_on_the_guest": 30}}, "0": {"nearest_atoms_Å": {"As": [2.79, 2.81, 3.43, 3.48], "Se": [3.3, 3.43]}, "guest_off_its_site_Å": 0.44, "largest_move_of_a_host_atom_Å": 0.17, "the_cell's_moment_μB": 1, "moment_on_the_guest_μB": 0.41, "highest_filled_orbital": {"eV": 0.21, "percent_on_the_guest": 42}, "lowest_empty_orbital": {"eV": 0.82, "percent_on_the_guest": 41}}, "-1": {"nearest_atoms_Å": {"As": [2.77, 2.79, 3.31, 3.34], "Se": [3.39]}, "guest_off_its_site_Å": 0.46, "largest_move_of_a_host_atom_Å": 0.11, "the_cell's_moment_μB": 0, "highest_filled_orbital": {"eV": 0.58, "percent_on_the_guest": 43}, "lowest_empty_orbital": {"eV": 1.58, "percent_on_the_guest": 1}}}}, "HSE06": {"moments_and_shares": "Hirshfeld's and Voronoi's, in our DFT code", "nearest_atoms_of_the_replaced_atom_Å": {"As": [2.43, 2.44]}, "by_charge": {"+3": {"nearest_atoms_Å": {"Se": [2.79, 2.82, 3.37, 3.42], "As": [2.85]}, "guest_off_its_site_Å": 1.04, "largest_move_of_a_host_atom_Å": 0.46, "the_cell's_moment_μB": 0, "highest_filled_orbital": {"eV": -0.12, "percent_on_the_guest": 5}, "lowest_empty_orbital": {"eV": 1.29, "percent_on_the_guest": 28}}, "+1": {"nearest_atoms_Å": {"As": [2.82, 2.82], "Se": [2.85, 3.47, 3.5]}, "guest_off_its_site_Å": 0.69, "largest_move_of_a_host_atom_Å": 0.5, "the_cell's_moment_μB": 0, "highest_filled_orbital": {"eV": 0.12, "percent_on_the_guest": 11}, "lowest_empty_orbital": {"eV": 1.34, "percent_on_the_guest": 24}}, "0": {"nearest_atoms_Å": {"As": [2.76, 2.79, 3.44], "Se": [3.39, 3.44]}, "guest_off_its_site_Å": 0.41, "largest_move_of_a_host_atom_Å": 0.12, "the_cell's_moment_μB": 1, "moment_on_the_guest_μB": 0.53, "highest_filled_orbital": {"eV": 0.28, "percent_on_the_guest": 37}, "lowest_empty_orbital": {"eV": 1.27, "percent_on_the_guest": 36}}, "-1": {"nearest_atoms_Å": {"As": [2.75, 2.78, 3.32, 3.35], "Se": [3.39]}, "guest_off_its_site_Å": 0.49, "largest_move_of_a_host_atom_Å": 0.11, "the_cell's_moment_μB": 0, "highest_filled_orbital": {"eV": 0.76, "percent_on_the_guest": 36}, "lowest_empty_orbital": {"eV": 2.16, "percent_on_the_guest": 1}}}}, "DD-RSH-CAM": {"moments_and_shares": "Hirshfeld's and Voronoi's, in our DFT code", "nearest_atoms_of_the_replaced_atom_Å": {"As": [2.43, 2.44]}, "by_charge": {"+3": {"nearest_atoms_Å": {"Se": [2.79, 2.82, 3.37, 3.42], "As": [2.86]}, "guest_off_its_site_Å": 1.04, "largest_move_of_a_host_atom_Å": 0.46, "the_cell's_moment_μB": 0, "highest_filled_orbital": {"eV": -0.12, "percent_on_the_guest": 5}, "lowest_empty_orbital": {"eV": 1.42, "percent_on_the_guest": 28}}, "+1": {"nearest_atoms_Å": {"As": [2.82, 2.83], "Se": [2.85, 3.47, 3.51]}, "guest_off_its_site_Å": 0.69, "largest_move_of_a_host_atom_Å": 0.5, "the_cell's_moment_μB": 0, "highest_filled_orbital": {"eV": 0.12, "percent_on_the_guest": 11}, "lowest_empty_orbital": {"eV": 1.47, "percent_on_the_guest": 24}}, "0": {"nearest_atoms_Å": {"As": [2.77, 2.8, 3.44], "Se": [3.38, 3.44]}, "guest_off_its_site_Å": 0.43, "largest_move_of_a_host_atom_Å": 0.13, "the_cell's_moment_μB": 1, "moment_on_the_guest_μB": 0.51, "highest_filled_orbital": {"eV": 0.3, "percent_on_the_guest": 37}, "lowest_empty_orbital": {"eV": 1.38, "percent_on_the_guest": 36}}, "-1": {"nearest_atoms_Å": {"As": [2.75, 2.79, 3.33, 3.35], "Se": [3.4]}, "guest_off_its_site_Å": 0.49, "largest_move_of_a_host_atom_Å": 0.11, "the_cell's_moment_μB": 0, "highest_filled_orbital": {"eV": 0.75, "percent_on_the_guest": 36}, "lowest_empty_orbital": {"eV": 2.29, "percent_on_the_guest": 1}}}}}, "structure": {"host": {"relaxed_in": "r²SCAN+rVV10", "relaxed_by": "our DFT code", "cell": {"a": 4.322, "b": 9.996, "c": 12.807, "beta": 109.2}, "sites": [["As", "4e", 0.108, 0.1757, 0.4892], ["As", "4e", 0.3747, 0.1973, 0.7645], ["Se", "4e", 0.1281, 0.6193, 0.5974], ["Se", "4e", 0.3178, 0.0911, 0.3468], ["Se", "4e", 0.4401, 0.702, 0.3782]], "starting_structure": "a measured one from the Crystallography Open Database"}, "defect_in_r²SCAN+rVV10": {"supercell_vectors_Å": [[0.0, 9.996, 0.0], [0.104, 0.0, 12.094], [12.967, 0.0, 0.006]], "the_16_nearest_atoms_from_the_guest_by_charge_Å": {"+3": [["Se", -1.75, -0.06, 2.2], ["As", 1.78, 1.9, 1.2], ["Se", 1.91, -2.12, -0.31], ["Se", -2.3, -2.51, -0.1], ["Se", 2.59, -0.09, 2.26], ["As", -2.62, 2.02, 1.17], ["As", 2.07, 1.74, -2.36], ["Se", -1.97, -0.37, -3.15], ["As", -2.57, 1.74, -2.14], ["As", 0.33, -3.31, -1.9], ["As", -0.14, 0.78, 3.99], ["Se", 2.42, -0.46, -3.27], ["Se", 0.34, 2.86, 2.92], ["Se", -4.01, 0.76, -0.42], ["Se", -0.19, -3.24, 2.55], ["Se", 0.3, 2.52, -3.78]], "+2": [["As", 1.65, 1.79, 1.45], ["Se", 1.82, -2.19, -0.22], ["As", 1.65, 1.43, -2.06], ["Se", -2.05, -0.2, 2.42], ["Se", 2.41, -0.22, 2.48], ["Se", -2.45, -2.59, 0.06], ["As", -2.81, 1.87, 1.38], ["As", -2.77, 1.59, -1.92], ["Se", -2.23, -0.52, -2.98], ["As", 0.18, -3.4, -1.73], ["Se", 2.22, -0.61, -3.14], ["Se", 0.12, 2.7, 3.12], ["As", -0.46, 0.6, 4.13], ["Se", 0.02, 2.34, -3.57], ["Se", -4.22, 0.63, -0.21], ["Se", -0.38, -3.33, 2.74]], "+1": [["As", 1.56, 1.76, 1.58], ["As", 1.61, 1.45, -1.84], ["Se", 1.86, -2.2, -0.1], ["Se", -2.2, -0.27, 2.64], ["Se", 2.34, -0.24, 2.62], ["Se", -2.48, -2.62, 0.22], ["Se", -2.27, -0.52, -2.81], ["As", -2.81, 1.59, -1.76], ["As", -2.8, 1.79, 1.56], ["As", 0.2, -3.4, -1.58], ["Se", 2.24, -0.54, -2.98], ["Se", -0.01, 2.34, -3.42], ["Se", 0.02, 2.62, 3.26], ["Se", -4.24, 0.6, -0.05], ["As", -0.59, 0.53, 4.28], ["Se", -0.42, -3.37, 2.89]], "0": [["As", 1.62, 1.39, -1.79], ["As", 1.59, 1.6, 1.67], ["Se", 1.85, -2.72, 0.28], ["As", -2.67, 1.33, -1.7], ["Se", -2.05, -0.53, 2.7], ["As", -2.67, 1.53, 1.63], ["Se", -2.13, -0.79, -2.74], ["Se", 2.36, -0.41, 2.68], ["Se", 2.28, -0.68, -2.78], ["Se", -2.37, -2.9, 0.32], ["As", 0.36, -3.64, -1.4], ["Se", 0.01, 2.16, -3.44], ["Se", -4.09, 0.34, 0.01], ["Se", 0.07, 2.43, 3.39], ["Se", -0.14, 4.23, -0.35], ["As", -0.48, 0.3, 4.36]], "-1": [["As", 1.66, 1.36, -1.75], ["As", 1.65, 1.55, 1.64], ["As", -2.51, 1.33, -1.69], ["As", -2.51, 1.51, 1.61], ["Se", -1.95, -0.54, 2.72], ["Se", -2.02, -0.79, -2.73], ["Se", 2.02, -2.85, 0.36], ["Se", 2.39, -0.44, 2.7], ["Se", 2.3, -0.72, -2.76], ["Se", -2.28, -2.94, 0.33], ["As", 0.5, -3.62, -1.34], ["Se", -3.96, 0.35, 0.01], ["Se", 0.12, 2.14, -3.46], ["Se", 0.17, 2.42, 3.4], ["Se", -0.06, 4.2, -0.36], ["As", -0.4, 0.3, 4.38]]}}}, "notes": {"on all the methods": ["Charges from +3 to −1 were calculated, in a supercell of 60 atoms whose images lie 10.0 Å apart. There, at one mean-value k-point, away from Γ, VASP relaxed 163 defect structures with PBEsol, and then, with r²SCAN+rVV10, the best at each charge that the defect held. A relaxation stops, often at its first step in the second functional, once it is predicted to gain under 4 meV more in the first or 8 meV in the second (16 after its first step), and that gain is counted. One that runs out of steps may have up to 50 meV left. The size correction (after Kumagai and Oba) uses a static permittivity of 7.4 to 14.9 by axis. Of the structures in PBEsol, 36 began from random distortions on the reported site, at charges of +3, +2, +1, 0 and −1. Where PBEsol left other forms near the best there, the lowest few were relaxed in r²SCAN+rVV10 too. Last, eight in PBEsol began from the best structure of a nearby charge. That stage found no clearly lower state that is counted. Since the first supercell's size can decide between close structures, three more of them, at charges of +3 and +2, were relaxed in r²SCAN+rVV10 in a larger one too. No clearly lower state came of that. Each of three sites of Se had its own search through the charges. The numbers here are for the site Se3, on which the defect costs least in r²SCAN+rVV10, to within 0.05 eV, at a charge of 0.", "The levels on the other sites are only for information, and are from r²SCAN+rVV10's energies in the first supercell, counted from HSE06's valence-band top. On Se2 it costs 0.15 eV more in mid-gap, and has (+3/+1) at 0.15 eV; (+1/0) at 0.49 eV; (0/−1) at 1.08 eV. On Se1 it costs 0.12 eV more in mid-gap, and has (+3/+1) at 0.08 eV; (+1/0) at 0.95 eV; (0/−1) at 1.49 eV.", "Only the nearest neighbours are listed, so longer bonds may be left out.", "An element's sites are numbered in the order in which the structure lists them.", "Every value leaves out spin–orbit coupling, which in r²SCAN+rVV10 hardly changes the host's gap.", "The host was relaxed with its symmetry kept. On a coarser k-mesh that both codes took, VASP's gap with the supercell's PAW files differs from our DFT code's in HSE06 by −0.006 eV (−0.3%), and in DD-RSH-CAM by +0.011 eV (+0.5%).", "DD-RSH-CAM's share of exact exchange comes from the electronic permittivity in r²SCAN, and wasn't made self-consistent. Fitted to the screening in the random-phase approximation on r²SCAN's bands, its inverse range is 1.20 Å⁻¹.", "The search can still miss a lower structure. In 91 settled defects of a random sample, twelve further random starting structures at each charge that they held lowered the least energy at some Fermi level by over 0.1 eV in 11, in r²SCAN's first supercell. The median of those falls was 0.4 eV (17% of the gap), and the largest 1.9 eV. Counting unstable charges too, 27 of 424 states fell by over 0.1 eV. This record's values include no such further random structures.", "To scale any error here, 0.1 eV is 5% of this crystal's gap in HSE06. The tests and other runs of ours that the methods' notes cite mostly used earlier builds of the programs."], "on r²SCAN+rVV10": ["Aligned by the mean electrostatic potential, HSE06's valence-band top lies 0.25 eV below r²SCAN+rVV10's, and its conduction-band bottom 0.26 eV above r²SCAN+rVV10's, whose gap is 1.48 eV with the supercell's settings. Unless it is said below, a deep level stays put while those edges move, so its depth changes by that edge's shift.", "With r²SCAN+rVV10, VASP also relaxed the states that are stable or nearly so in a larger supercell, of 120 atoms whose images lie 15.7 Å apart, and corrected them likewise. That changed their energies by +0.07 eV at +3, +0.03 eV at +2, −0.01 eV at +1, 0.00 eV at 0 and +0.04 eV at −1. In that cell they and the perfect crystal were last relaxed with four k-points in place of one, which by itself changed their energies by up to 0.04 eV. The results include those changes, while the structures and the relaxation that follows a capture are the first cell's. Any other charge takes the change of the nearest one that was repeated. Counting from the valence-band top, the first cell alone gave (+3/+2) at 0.10 eV; (+2/+1) at 0.10 eV; (+1/0) at 0.58 eV; (0/−1) at 1.06 eV.", "At a charge of −1, it has 4 As at 2.77 to 3.34 Å, where Se had 2 As at 2.45 Å, and lies 0.5 Å off the site. At a charge of 0, with one unpaired electron and 58% of the atoms' spin on one Bi, it has 2 As at 2.80 Å and 1 Se at 3.30 Å, where Se had 2 As at 2.45 Å, and lies 0.4 Å off the site. At a charge of +1, it has 2 As at 2.84 Å and 2 Se at 2.88 to 3.45 Å, where Se had 2 As at 2.45 Å and 1 Se at 3.59 Å, and lies 0.7 Å off the site. At a charge of +2, with one unpaired electron and 71% of the atoms' spin on one As, one Bi and three Se, it has 2 As at 2.83 to 3.00 Å and 2 Se at 2.86 to 3.18 Å, where Se had 2 As at 2.45 Å, and lies 0.7 Å off the site. At a charge of +3, it has 3 Se at 2.81 to 3.41 Å and 1 As at 2.87 Å, where Se had 2 As at 2.45 Å (of which 1 As is now 3.59 Å away), and lies 0.9 Å off the site.", "At a charge of −1 the defect can capture a hole from the valence-band top, which frees 1.10 eV. The atoms then move, by 4.0 amu^½ Å in mass-weighted distance, and give 0.13 eV to phonons, so the emission peaks at 0.97 eV. Of that relaxation, 0.03 eV is the correction for the cell's size, mostly for the ions' polarisation beyond it. The motion and its forces are only those within the cell. By the forces that set off that motion, the phonons' mean energy is 20 meV, and so the Huang–Rhys factor is 6.6. That makes the band 0.12 eV wide at half its height in the cold, and 0.20 eV at 300 K. The two states' parabolas cross 1.8 eV up, which is the classical barrier to capture without light. Any error in HSE06's gap passes into these energies. Stiff modes rule the phonons' mean energy, so the Huang–Rhys factor is a lower bound. In our tests of an earlier version of this method in GaN, emission peaks were 0.15 to 0.9 eV too low, or 4 to 26% of its gap.", "Spin–orbit coupling is left out, and could move a level in the 6p shell of Bi by half an eV or more, though hardly one in its 6s shell. That near the valence-band top, and at so high a charge, (+3/+2) and (+2/+1) may not lie in the gap at all, given the error of the correction for the cell's size.", "The supercell's shape and volume were held, and the strain around this Bi reaches its images, so the formation energies may be too high or too low.", "The level (+3/+2) lies inside r²SCAN's own valence band, and would leave the gap if it moved with that edge to HSE06's. The level (+2/+1) lies inside r²SCAN's own valence band, and would leave the gap if it moved with that edge to HSE06's. The charge +2 is stable by only 0.01 eV, which is within this method's error, so it may not be stable at all.", "The chemical potentials rest on energies at 0 K in r²SCAN+rVV10, by our DFT code, of the elements, the host and any competing phases, each relaxed within its symmetry and searched for lower magnetic states in small cells. Those phases were picked from lists of known and predicted crystals by earlier calculations and learned potentials' estimates, so one may have been missed. Unmeasured cells that seem to be only the host with a little of the guest weren't counted."], "on HSE06": ["Our DFT code then relaxed the perfect cell and six of the defect's structures in HSE06, on the same lattice but without dispersion forces. The perfect cell's atoms moved by up to 0.03 Å, which gained 0.11 eV, and the defect's structures were given the same moves beforehand. The valence-band top and the gap of 2.04 eV are HSE06's by our DFT code for the crystal's own cell, whose atoms were relaxed likewise, but on a k-mesh and with its symmetry kept. That widened the gap by 0.04 eV.", "At each structure's end our DFT code searched for a lower electronic state, with the net spin free. The atoms were held in that search, so it can miss a state that is lower only once they have moved. For the states that count it found none more than 0.03 eV lower.", "With r²SCAN+rVV10, VASP also relaxed the states that are stable or nearly so in a larger supercell, of 120 atoms whose images lie 15.7 Å apart, and corrected them likewise. That changed their energies by +0.07 eV at +3, +0.03 eV at +2, −0.01 eV at +1, 0.00 eV at 0 and +0.04 eV at −1. In that cell they and the perfect crystal were last relaxed with four k-points in place of one, which by itself changed their energies by up to 0.04 eV. HSE06 wasn't run in that cell, and its energies at those charges are given the same changes. Any other charge takes the change of the nearest one that was repeated.", "As the Fermi level rises through the gap, the defect's charge goes from +3 to +1, then 0, then −1. (+3/+1) lies 0.06 eV above the valence-band top and 1.98 eV below the conduction-band bottom. It takes more than one electron at once, but there the charge +2 lies 0.07 eV higher, so near that a negative U isn't shown. (+1/0) lies 0.63 eV above the valence-band top and 1.41 eV below the conduction-band bottom. (0/−1) lies 1.16 eV above the valence-band top and 0.88 eV below the conduction-band bottom.", "Counting from the valence-band top, the study from r²SCAN+rVV10's energies, in HSE06's gap of 2.00 eV on r²SCAN's structure, has (+3/+2) at 0.05 eV; (+2/+1) at 0.07 eV; (+1/0) at 0.59 eV; (0/−1) at 1.10 eV.", "At a charge of −1, it has 4 As at 2.75 to 3.35 Å, where Se had 2 As at 2.43 Å, and lies 0.5 Å off the site. At a charge of 0, with one unpaired electron and 53% of the atoms' spin on one Bi, it has 2 As at 2.76 to 2.79 Å, where Se had 2 As at 2.43 Å, and lies 0.4 Å off the site. At a charge of +1, it has 2 As at 2.82 Å and 1 Se at 2.85 Å, where Se had 2 As at 2.43 Å, and lies 0.7 Å off the site. At a charge of +3, it has 3 Se at 2.79 to 3.37 Å and 1 As at 2.85 Å, where Se had 2 As at 2.43 Å (of which 1 As is now 3.65 Å away), and lies 1.0 Å off the site.", "The defect's own relaxation in HSE06 gained 0.05 eV at +3, 0.03 eV at +2, 0.02 eV at +1, 0.02 eV at 0 and 0.01 eV at −1.", "At a charge of −1 the defect can capture a hole from the valence-band top, which frees 1.16 eV. The atoms then move, by 3.7 amu^½ Å in mass-weighted distance, and give 0.14 eV to phonons, so the emission peaks at 1.02 eV. Of that relaxation, 0.03 eV is the correction for the cell's size, mostly for the ions' polarisation beyond it. The motion and its forces are only those within the cell. By the forces that set off that motion, the phonons' mean energy is 21 meV, and so the Huang–Rhys factor is 6.5. That makes the band 0.12 eV wide at half its height in the cold, and 0.20 eV at 300 K. The two states' parabolas cross 1.9 eV up, which is the classical barrier to capture without light. Any error in HSE06's gap passes into these energies. Stiff modes rule the phonons' mean energy, so the Huang–Rhys factor is a lower bound. This hybrid's light, as it's calculated here, wasn't checked against measurement.", "Spin–orbit coupling is left out, and could move a level in the 6p shell of Bi by half an eV or more, though hardly one in its 6s shell. That near the valence-band top, and at so high a charge, (+3/+1) may not lie in the gap at all, given the error of the correction for the cell's size."], "on DD-RSH-CAM": ["Our DFT code then relaxed the perfect cell and six of the defect's structures in DD-RSH-CAM, on the same lattice but without dispersion forces. The perfect cell's atoms moved by up to 0.03 Å, which gained 0.12 eV, and the defect's structures were given the same moves beforehand. The valence-band top and the gap of 2.16 eV are DD-RSH-CAM's by our DFT code for the crystal's own cell, whose atoms were relaxed likewise, but on a k-mesh and with its symmetry kept. That widened the gap by 0.04 eV. DD-RSH-CAM's share of exact exchange falls from 100% at short range to 11% at long range, which is the inverse of the crystal's electronic permittivity, and is half way between at 0.4 Å.", "At each structure's end our DFT code searched for a lower electronic state, with the net spin free. The atoms were held in that search, so it can miss a state that is lower only once they have moved. For the states that count it found none more than 0.03 eV lower.", "With r²SCAN+rVV10, VASP also relaxed the states that are stable or nearly so in a larger supercell, of 120 atoms whose images lie 15.7 Å apart, and corrected them likewise. That changed their energies by +0.07 eV at +3, +0.03 eV at +2, −0.01 eV at +1, 0.00 eV at 0 and +0.04 eV at −1. In that cell they and the perfect crystal were last relaxed with four k-points in place of one, which by itself changed their energies by up to 0.04 eV. DD-RSH-CAM wasn't run in that cell, and its energies at those charges are given the same changes. Any other charge takes the change of the nearest one that was repeated.", "As the Fermi level rises through the gap, the defect's charge goes from +3 to +1, then 0, then −1. (+3/+1) lies 0.14 eV above the valence-band top and 2.02 eV below the conduction-band bottom. It takes more than one electron at once, but there the charge +2 lies 0.06 eV higher, so near that a negative U isn't shown. (+1/0) lies 0.70 eV above the valence-band top and 1.46 eV below the conduction-band bottom. (0/−1) lies 1.21 eV above the valence-band top and 0.95 eV below the conduction-band bottom.", "Counting from the valence-band top, the study from r²SCAN+rVV10's energies, in HSE06's gap of 2.0 eV, has (+3/+2) at 0.05 eV; (+2/+1) at 0.07 eV; (+1/0) at 0.59 eV; (0/−1) at 1.10 eV. That puts (+3/+2) 1.94 eV, (+2/+1) 1.93 eV, (+1/0) 1.41 eV and (0/−1) 0.90 eV below HSE06's conduction-band bottom.", "At a charge of −1, it has 4 As at 2.75 to 3.35 Å, where Se had 2 As at 2.43 Å, and lies 0.5 Å off the site. At a charge of 0, with one unpaired electron and 51% of the atoms' spin on one Bi, it has 2 As at 2.77 to 2.80 Å, where Se had 2 As at 2.43 Å, and lies 0.4 Å off the site. At a charge of +1, it has 2 As at 2.83 Å and 1 Se at 2.85 Å, where Se had 2 As at 2.43 Å, and lies 0.7 Å off the site. At a charge of +3, it has 3 Se at 2.79 to 3.37 Å and 1 As at 2.86 Å, where Se had 2 As at 2.43 Å (of which 1 As is now 3.65 Å away), and lies 1.0 Å off the site.", "The defect's own relaxation in DD-RSH-CAM gained 0.05 eV at +3, 0.03 eV at +2, 0.02 eV at +1, 0.02 eV at 0 and 0.01 eV at −1.", "At a charge of −1 the defect can capture a hole from the valence-band top, which frees 1.21 eV. The atoms then move, by 3.7 amu^½ Å in mass-weighted distance, and give 0.13 eV to phonons, so the emission peaks at 1.07 eV. Of that relaxation, 0.03 eV is the correction for the cell's size, mostly for the ions' polarisation beyond it. The motion and its forces are only those within the cell. By the forces that set off that motion, the phonons' mean energy is 21 meV, and so the Huang–Rhys factor is 6.3. That makes the band 0.12 eV wide at half its height in the cold, and 0.20 eV at 300 K. The two states' parabolas cross 2.2 eV up, which is the classical barrier to capture without light. Any error in DD-RSH-CAM's gap passes into these energies. Stiff modes rule the phonons' mean energy, so the Huang–Rhys factor is a lower bound. This hybrid's light, as it's calculated here, wasn't checked against measurement.", "Spin–orbit coupling is left out, and could move a level in the 6p shell of Bi by half an eV or more, though hardly one in its 6s shell. That near the valence-band top, and at so high a charge, (+3/+1) may not lie in the gap at all, given the error of the correction for the cell's size."]}, "run_times": ["HSE06 single point, with a search for lower states, in our DFT code, 2 runs (60 atoms): 222 to 424 s each on 8 vCPUs (AMD EPYC, Intel Xeon).", "HSE06 relaxation, with a search for lower states, in our DFT code (60 atoms): 16 s on one H200.", "HSE06 band edges of the host in our DFT code (20 atoms): 18 s on 16 vCPUs (AMD EPYC).", "HSE06 relaxation of the host's own cell in our DFT code (20 atoms): 133 s on 8 vCPUs (Intel Xeon).", "HSE06 band edges of the host in our DFT code (20 atoms): 52 s on 8 vCPUs (AMD EPYC).", "HSE06 relaxation, with a search for lower states, in our DFT code, 6 runs (60 atoms): 256 to 1,381 s each on 8 vCPUs (AMD EPYC, Intel Xeon).", "DD-RSH-CAM single point, with a search for lower states, in our DFT code, 2 runs (60 atoms): 384 to 1,148 s each on 8 vCPUs (AMD EPYC, Intel Xeon).", "DD-RSH-CAM relaxation, with a search for lower states, in our DFT code, 7 runs (60 atoms): 313 to 5,273 s each on 8 vCPUs (AMD EPYC, Intel Xeon).", "DD-RSH-CAM band edges of the host in our DFT code (20 atoms): 24 s on 16 vCPUs (AMD EPYC).", "DD-RSH-CAM relaxation of the host's own cell in our DFT code (20 atoms): 84 s on 8 vCPUs (AMD EPYC).", "DD-RSH-CAM band edges of the host in our DFT code (20 atoms): 127 s on 8 vCPUs (Intel Xeon).", "HSE06 single point of a reference in our DFT code, 2 runs (2 to 3 atoms): 16 to 17 s each on 8 vCPUs (AMD EPYC).", "r²SCAN+rVV10 single point, with a search for lower states, in our DFT code, 6 runs (60 atoms): 59 to 226 s each on 8 vCPUs (AMD EPYC, Intel Xeon).", "r²SCAN+rVV10 single point of a reference in our DFT code, 2 runs (2 to 3 atoms): 3 to 14 s each on 8 vCPUs (AMD EPYC, Intel Xeon).", "G₀W₀ of the host in our DFT code (20 atoms): 68 s on 16 vCPUs (Intel Xeon).", "G₀W₀ of a doped supercell in our DFT code, 3 runs (60 atoms): 75 to 181 s each on 16 vCPUs (AMD EPYC, Intel Xeon)."]}